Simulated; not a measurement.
{"formula": "K3SmAs2S8", "space_group": "C2/c", "property": "surface energy and band edges", "of": {"face": "(1 1 -1)", "termination": "K, with half a plane of K at 0.10 Å and 3 S at 1.14 Å beneath it as cut"}, "method": {"name": "r²SCAN+rVV10 on a slab, with HSE06 for the band edges that are marked so", "program": "our DFT code", "known_error": "In our tests on ten faces, ionisation energies were on average 0.4 eV off in HSE06 and 0.8 in r²SCAN, and up to 1.1 and 1.7 too low (MgO), and seven faces' affinities 0.3 and 0.4 eV off on average, and up to 0.9 and 1.2; the surface energy is untested."}, "notes": ["The cut isn't flat, but goes round some atoms.", "The cut breaks 15.6 K–S (3.12 to 3.71 Å) bonds per nm², for the two new faces together.", "The band edges leave out the 4f levels of Sm, which may really lie in the gap and set the ionisation energy or the affinity.", "The slab is bare and stoichiometric. A learned potential (PET-OMat) chose its cut and starting positions, from which r²SCAN+rVV10 relaxed it, with its middle held. A reconstruction may have been missed.", "The remaining notes are on the crystal's structure and ground state.", "Sm is calculated as trivalent, with its 4f electrons held in the core, so their moment and levels are left out. Its PAW file is pslibrary's, regenerated with an added f projector that was set by agreement with VASP.", "Sm's empty 4f level may really lie below the conduction band, and narrow the gap.", "The gap in r²SCAN+rVV10 is typically 20 to 30% too narrow, by our tests."], "values": {"surface_energy_J_per_m2": 0.29, "ionisation_energy_eV": 4.47, "electron_affinity_eV": 2.47, "ionisation_energy_hse06_eV": 4.88, "electron_affinity_hse06_eV": 2.12, "gap_at_face_eV": 2.0, "tensile_surface_stress_averaged_over_directions_N_per_m": 0.1, "outer_atoms_move_out_from_slab_middle_A": {"K": -0.29}}, "structure": {"cell": {"a": 10.365, "b": 18.595, "c": 8.753, "beta": 116.46}, "sites": [["K", "4a", 0, 0, 0], ["K", "4e", 0, 0.2362, 0.25], ["K", "4e", 0, 0.4957, 0.25], ["Sm", "4e", 0, 0.7435, 0.25], ["As", "8f", 0.219, 0.3785, 0.1047], ["S", "8f", 0.0118, 0.3576, 0.5161], ["S", "8f", 0.1833, 0.1755, 0.6488], ["S", "8f", 0.2005, 0.1714, 0.0618], ["S", "8f", 0.2456, 0.0085, 0.872]], "relaxed_in": "r²SCAN+rVV10", "starting_structure": "a measured one from the Crystallography Open Database", "slab": {"atoms": 168, "thickness_A": 22.0, "surface_cell": {"a": 10.64, "b": 19.8, "gamma": 102.7}}}, "ground_state": {"method": "r²SCAN+rVV10", "program": "our DFT code", "energy_above_hull_meV_per_atom": 0, "magnetic_order_without_4f_moments": "none"}, "notes_on_the_results": {"notes": ["Another cut of this face gives 0.27 J/m²."]}, "run_times": {"this_property": ["The learned potential PET-OMat, first guess at the structure, which DFT may not use (28 atoms): 10 s on 4 vCPUs (AMD EPYC).", "The learned potential PET-OMat, screening and relaxations of candidate slabs, 4 runs: from 3.7 min (at most 128 atoms, 1 face) to 15 min (at most 128 atoms, 14 faces) on 16 vCPUs (AMD EPYC), summing to 29 min.", "Our DFT code, r²SCAN+rVV10 relaxation in a fixed cell, 8 runs (cell with vacuum): from 42 s (84 atoms, 4 k-points, 6 steps) to 2.9 min (168 atoms, 2 k-points, 6 steps) on 16 vCPUs (AMD EPYC), summing to 12 min.", "Our DFT code, r²SCAN+rVV10 single point, 15 runs: from 12 s (28 atoms, 18 k-points) to 3.0 min (168 atoms, 4 k-points, cell with vacuum) on 16 vCPUs, summing to 15 min.", "Our DFT code, r²SCAN+rVV10 single point with band energies, 5 runs: from 12 s (28 atoms, 20 k-points, bands at 1 k-point) to 5.5 min (168 atoms, 4 k-points, bands at 10 k-points, cell with vacuum) on 16 vCPUs (AMD EPYC), summing to 14 min.", "Our DFT code, r²SCAN+rVV10 single point with band energies (28 atoms, 12 k-points, bands at 1 k-point): 21 s on 4 vCPUs (AMD EPYC).", "Our DFT code, HSE06 single point, 4 runs: from 1.7 min (28 atoms, 12 k-points) to 4.7 h (112 atoms, 2 k-points, cell with vacuum) on 32 vCPUs, summing to 8.2 h.", "Our DFT code, HSE06 single point (56 atoms, 4 k-points, cell with vacuum): 82 min on 16 vCPUs (AMD EPYC).", "Together these used 304 vCPU-hours.", "These runs were for 4 cuts of its faces together."]}}